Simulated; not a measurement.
{"material": "amorphous Ta₀.₆Sm₀.₄O₂.₁ on GaN", "family": "amorphous insulators on GaN and silicon carbide", "design": {"channel": "GaN", "host": "Ta", "guest": "Sm", "share": 0.4, "nitrogen": 0}, "what": "one cell of amorphous Ta₀.₆Sm₀.₄O₂.₁", "formula": "Sm12Ta18O63", "method": "Quenched from the melt with the learned potential PET-MAD, which also gave the vibrations, and relaxed with its cell in r²SCAN (our DFT code). The gap with vibrations is from one snapshot, so its difference from the gap at rest is noisy. A gap is at Γ. It passes over one filled level for every 20 anions, and up to as many empty ones that are spread over fewer than ten atoms. The optical permittivity is from r²SCAN in VASP.", "check_against_measurements": {"summary": "Barriers for holes were compared with 18 photoemission values from three groups, mostly of simple oxides on GaN. A change of insulator within one group's values was 0.63 eV off, against 1.03 eV for predicting no change, but among the metal oxides alone it was hardly better than predicting no change. Barriers for electrons failed the same check (1.6 eV off, no better than no change), and oxynitrides, the interface's own dipole and the other properties are unchecked.", "properties": {"barrier for holes": {"bar": "missed, with an error in a change of 0.63 eV, where 0.5 was allowed and predicting no change gives 1.03", "least_change_taken_as_resolved": "0.65 eV"}}, "failed": {"barrier for electrons": "an error in a change of 1.63 eV, against a bar of 0.50 and 1.60 for predicting no change"}}, "known_limit": "Against 12 measured cases on GaN and SiC, ten of this method's conduction edges were within about 0.8 eV, as often high as low. MgO's was about 3 eV too low, and that of an oxide of Al and Ti 1.5 eV too high. So a change in the barrier for electrons between insulators was no better than predicting none. Where our DFT code holds a lanthanide's 4f shell in the core, it uses pslibrary's PAW files with an added f projector. That projector was set by agreement with VASP, so a repeat in VASP isn't wholly independent.", "caveats": ["The learned potential treated Sm as Y. DFT has Sm with its 4f shell in the core, so the edges leave out any 4f levels.", "By our own rule, a cell is partly crystallised if its cations' strongest Bragg peak is over half a perfect crystal's. Glassy ones have 0.15 to 0.4 of it, and some lie between.", "The hybrid's gaps of these glasses can miss those of real films by about 2 eV either way. Silica's is 9.9 eV against a measured 8.9 (Afanas'ev and Stesmans, 2000), and MgO's barriers on GaN are 2.3 eV for holes and 0.1 for electrons, against a measured 1.2 and 2.8 (Supardan and colleagues, 2019)."], "quench_ps": 13.8, "partly_crystallised": false, "density_g_cm3": 6.884, "optical_permittivity_zz": 3.635, "gap_ev": {"r2scan": 4.4, "hse06": 5.495, "dielectric_dependent_pbe0": 6.501, "dielectric_dependent_pbe0_with_vibrations": 6.269}, "cations": {"Sm": {"anions_around": 6.5, "median_bond_angstrom": 2.366}, "Ta": {"anions_around": 5.444, "median_bond_angstrom": 1.931}}, "largest_force_left_ev_angstrom": 0.035, "structure_from_learned_potential": {"lattice_angstrom": [[11.189, 0.0, 0.0], [0.0, 11.189, 0.0], [0.0, 0.0, 11.189]], "sites_fractional": [["O", 0.4439, 0.2485, 0.5207], ["O", 0.5559, 0.0695, 0.2534], ["O", 0.1038, 0.9728, 0.2996], ["Ta", 0.1384, 0.4808, 0.0404], ["O", 0.8906, 0.9991, 0.7416], ["Sm", 0.8132, 0.9562, 0.9436], ["Ta", 0.5792, 0.9408, 0.1477], ["Ta", 0.0648, 0.0366, 0.1547], ["O", 0.5246, 0.2124, 0.9909], ["O", 0.3433, 0.0939, 0.852], ["O", 0.4867, 0.9432, 0.5286], ["O", 0.7693, 0.432, 0.9654], ["O", 0.5232, 0.4913, 0.0516], ["Sm", 0.4071, 0.504, 0.8154], ["Ta", 0.5056, 0.0971, 0.8701], ["O", 0.9082, 0.6131, 0.4005], ["O", 0.2237, 0.4944, 0.181], ["O", 0.5813, 0.159, 0.7408], ["O", 0.5737, 0.8275, 0.2809], ["Ta", 0.8996, 0.1638, 0.7654], ["Ta", 0.6984, 0.3944, 0.3292], ["O", 0.9569, 0.9264, 0.081], ["O", 0.9407, 0.1455, 0.1811], ["O", 0.1326, 0.2382, 0.5276], ["O", 0.1109, 0.6314, 0.9682], ["O", 0.0451, 0.7144, 0.2119], ["O", 0.2847, 0.4236, 0.5111], ["Ta", 0.3331, 0.8129, 0.0734], ["O", 0.8261, 0.2491, 0.6406], ["O", 0.6884, 0.2976, 0.1493], ["Sm", 0.7599, 0.1203, 0.283], ["O", 0.7194, 0.8006, 0.8624], ["O", 0.1981, 0.8796, 0.7233], ["O", 0.3719, 0.7487, 0.9257], ["O", 0.4836, 0.4868, 0.6166], ["Ta", 0.8412, 0.576, 0.5808], ["O", 0.2969, 0.0767, 0.6104], ["O", 0.6022, 0.9734, 0.9516], ["O", 0.471, 0.9032, 0.7706], ["O", 0.8027, 0.9865, 0.4175], ["Ta", 0.4527, 0.8371, 0.4092], ["O", 0.3028, 0.3192, 0.7379], ["O", 0.5638, 0.7717, 0.0609], ["O", 0.3105, 0.8021, 0.528], ["Ta", 0.5497, 0.7927, 0.8862], ["Sm", 0.536, 0.6146, 0.2124], ["Ta", 0.3405, 0.9237, 0.6537], ["O", 0.7378, 0.9884, 0.131], ["O", 0.3593, 0.6913, 0.1794], ["O", 0.53, 0.4275, 0.3015], ["Sm", 0.7775, 0.6099, 0.8591], ["Ta", 0.2877, 0.2518, 0.588], ["O", 0.8341, 0.1651, 0.9196], ["Sm", 0.8876, 0.3211, 0.0952], ["Ta", 0.6137, 0.3676, 0.9964], ["Sm", 0.9613, 0.3126, 0.4885], ["O", 0.7416, 0.505, 0.6979], ["O", 0.7573, 0.7389, 0.5286], ["Ta", 0.3629, 0.5793, 0.5418], ["O", 0.5651, 0.3828, 0.8321], ["Sm", 0.6204, 0.3376, 0.6381], ["Ta", 0.8466, 0.828, 0.4222], ["O", 0.3063, 0.6199, 0.6884], ["Ta", 0.895, 0.6205, 0.2342], ["Sm", 0.4657, 0.2327, 0.3296], ["Sm", 0.1627, 0.793, 0.3626], ["Ta", 0.2148, 0.4377, 0.3433], ["O", 0.1726, 0.8578, 0.0737], ["O", 0.8712, 0.6826, 0.0511], ["O", 0.9677, 0.4727, 0.5856], ["O", 0.3311, 0.8868, 0.311], ["Sm", 0.2075, 0.2305, 0.9006], ["O", 0.9727, 0.8256, 0.8857], ["O", 0.058, 0.3394, 0.9935], ["Ta", 0.0194, 0.7642, 0.0333], ["O", 0.0039, 0.8269, 0.4917], ["O", 0.9753, 0.4932, 0.143], ["O", 0.8204, 0.7795, 0.2642], ["O", 0.2685, 0.4285, 0.9468], ["Sm", 0.0102, 0.84, 0.6976], ["O", 0.0593, 0.4106, 0.3542], ["O", 0.9039, 0.6719, 0.7099], ["O", 0.2435, 0.6063, 0.4028], ["O", 0.7341, 0.5433, 0.231], ["O", 0.8511, 0.3119, 0.3104], ["O", 0.4156, 0.9595, 0.0845], ["O", 0.2867, 0.2921, 0.306], ["O", 0.6513, 0.2444, 0.4015], ["O", 0.7328, 0.4589, 0.4799], ["O", 0.1731, 0.1191, 0.0626], ["O", 0.4785, 0.6666, 0.4317], ["O", 0.058, 0.1977, 0.7769], ["O", 0.5657, 0.6366, 0.8357]]}, "structure_after_r2scan": {"lattice_angstrom": [[11.455, 0.08, -0.239], [0.08, 11.354, 0.128], [-0.239, 0.128, 11.263]], "sites_fractional": [["O", 0.4628, 0.2636, 0.5309], ["O", 0.5622, 0.0656, 0.2485], ["O", 0.1146, 0.977, 0.2973], ["Ta", 0.1481, 0.4782, 0.0489], ["O", 0.891, 0.0075, 0.7477], ["Sm", 0.8054, 0.9562, 0.9415], ["Ta", 0.5781, 0.9379, 0.146], ["Ta", 0.0683, 0.0315, 0.1485], ["O", 0.5254, 0.2233, 0.9957], ["O", 0.3466, 0.0977, 0.8581], ["O", 0.464, 0.9504, 0.4984], ["O", 0.7708, 0.4378, 0.968], ["O", 0.5287, 0.4913, 0.0437], ["Sm", 0.4077, 0.5034, 0.8201], ["Ta", 0.5043, 0.1114, 0.8783], ["O", 0.9097, 0.6192, 0.3993], ["O", 0.2354, 0.4521, 0.1918], ["O", 0.5837, 0.159, 0.7501], ["O", 0.5686, 0.8247, 0.28], ["Ta", 0.8905, 0.1695, 0.7728], ["Ta", 0.7075, 0.3841, 0.3269], ["O", 0.9578, 0.9238, 0.0775], ["O", 0.9465, 0.1383, 0.175], ["O", 0.1384, 0.2442, 0.5527], ["O", 0.118, 0.634, 0.9876], ["O", 0.0381, 0.7188, 0.2153], ["O", 0.2861, 0.4381, 0.5278], ["Ta", 0.3268, 0.8155, 0.0823], ["O", 0.8177, 0.254, 0.6457], ["O", 0.6969, 0.296, 0.1476], ["Sm", 0.7673, 0.1122, 0.2772], ["O", 0.7039, 0.8101, 0.8572], ["O", 0.1979, 0.8927, 0.6838], ["O", 0.368, 0.7797, 0.9288], ["O", 0.4851, 0.5054, 0.6202], ["Ta", 0.8358, 0.5758, 0.5808], ["O", 0.3174, 0.0887, 0.6062], ["O", 0.5841, 0.9756, 0.9532], ["O", 0.4645, 0.8938, 0.7517], ["O", 0.7932, 0.9671, 0.4112], ["Ta", 0.4459, 0.8265, 0.3946], ["O", 0.3171, 0.3178, 0.7347], ["O", 0.5675, 0.7739, 0.0601], ["O", 0.3219, 0.7895, 0.5207], ["Ta", 0.5382, 0.7969, 0.886], ["Sm", 0.5406, 0.6112, 0.2094], ["Ta", 0.3458, 0.9285, 0.6335], ["O", 0.7339, 0.9817, 0.1266], ["O", 0.3606, 0.6698, 0.1516], ["O", 0.5419, 0.4178, 0.2948], ["Sm", 0.7754, 0.622, 0.8572], ["Ta", 0.2993, 0.2602, 0.5809], ["O", 0.8269, 0.17, 0.9225], ["Sm", 0.8963, 0.3263, 0.1012], ["Ta", 0.6221, 0.3713, 0.9975], ["Sm", 0.9631, 0.3137, 0.5034], ["O", 0.7389, 0.5119, 0.6944], ["O", 0.743, 0.7252, 0.5127], ["Ta", 0.3612, 0.5911, 0.5464], ["O", 0.5727, 0.3842, 0.8333], ["Sm", 0.6195, 0.339, 0.6401], ["Ta", 0.8355, 0.8105, 0.4131], ["O", 0.303, 0.6244, 0.6904], ["Ta", 0.8962, 0.6168, 0.2312], ["Sm", 0.4722, 0.227, 0.3386], ["Sm", 0.149, 0.7901, 0.3708], ["Ta", 0.2144, 0.437, 0.3598], ["O", 0.1669, 0.859, 0.0744], ["O", 0.8745, 0.6802, 0.052], ["O", 0.9643, 0.4778, 0.5961], ["O", 0.3228, 0.8522, 0.2861], ["Sm", 0.207, 0.2364, 0.8941], ["O", 0.9637, 0.8139, 0.8845], ["O", 0.063, 0.3497, 0.9961], ["Ta", 0.0187, 0.7626, 0.0358], ["O", 0.9886, 0.8247, 0.4889], ["O", 0.9898, 0.4974, 0.1515], ["O", 0.809, 0.768, 0.2533], ["O", 0.2671, 0.4317, 0.9493], ["Sm", 0.0074, 0.8492, 0.6941], ["O", 0.0621, 0.4182, 0.3697], ["O", 0.8952, 0.6802, 0.7001], ["O", 0.2414, 0.604, 0.3973], ["O", 0.7487, 0.5283, 0.2264], ["O", 0.8594, 0.3035, 0.3139], ["O", 0.4131, 0.9559, 0.0976], ["O", 0.2859, 0.283, 0.3745], ["O", 0.6622, 0.2367, 0.3982], ["O", 0.743, 0.454, 0.4732], ["O", 0.1671, 0.1188, 0.0584], ["O", 0.4745, 0.6607, 0.421], ["O", 0.0428, 0.2102, 0.7827], ["O", 0.5574, 0.6438, 0.8412]]}, "run_times": ["r²SCAN and HSE06 on the channel's crystal in our DFT code (4 atoms): 11 s on 16 vCPUs (Intel Xeon).", "melt, quench and vibrations of the glass with PET-MAD, 6 runs (93 atoms): 1,441 to 2,507 s each on 4 vCPUs (AMD EPYC).", "r²SCAN relaxation of the glass in our DFT code, 6 runs (93 atoms): 214 to 911 s each on 16 vCPUs (Intel Xeon).", "levels of the glass in our DFT code, once with HSE06 and twice with dielectric-dependent PBE0, 6 runs (93 atoms): 222 to 548 s each on 16 vCPUs (AMD EPYC, Intel Xeon).", "melt and quench of the insulator on the channel with PET-MAD, 10 runs (276 atoms): 1,202 to 2,524 s each on 16 vCPUs (AMD EPYC).", "r²SCAN relaxation of the stack in our DFT code, 10 runs (366 atoms): 435 to 1,155 s each on 16 vCPUs (Intel Xeon)."]}